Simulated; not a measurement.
{"material": "amorphous SiO₂/largely crystalline HfO₂ with an oxide layer of 50% Ag and 50% Dy", "family": "dipole layers between amorphous silica and largely crystalline hafnia", "design": {"dopant": "Ag", "codopant": "Dy", "share": 50}, "added_cations_1e14_per_cm2": {"Ag": 3.63, "Dy": 3.63}, "method": "Learned potentials made this structure. NEP89 quenched the two films, and PET-MAD relaxed them, and then, with every mass set to 25 u, melted the middle of the stack at 5000 K, held it at 3200 K for 4.5 ps, cooled it to 1400 K in 9 ps and then to 100 K, and relaxed it. r²SCAN in our DFT code at 500 eV (PAW, Γ point, dipole correction) then relaxed it for up to 12 steps, towards 0.12 eV/Å. Atoms tagged 0 stayed where the potentials put them, and those tagged 2 moved as one body. The undoped stacks' and crystalline oxides' values were calculated beforehand in our DFT code, with the same PAW files. A threshold shift is the vacuum step of a blank, which is the same stack with a layer of HfO₂, less this stack's. The learned potential is poor for open 4f shells, so it melted Y in place of Dy, and only the DFT relaxation tells the two apart. There Dy is trivalent, with its 4f electrons held in the core, so their levels are left out of the gap.", "check_against_measurements": "This method missed its check: for six elements, differences between mean shifts were 0.32 V off, where 0.25 was allowed and predicting no change gives 0.44. That supports a large change's direction, and not its size. The other quantities are unchecked. No measured shift was compared for Ag. Measured with Dy alone, in other stacks: about −0.25 V from a 1 nm cap, of which an unknown share reached the interface (Van Elshocht et al., Journal of Vacuum Science and Technology B 27, 209, 2009).", "limits": "There is no silicon channel, gate metal or fixed charge, and the layer was put at the interface by hand. The potentials have no explicit long-range electrostatics. PET-MAD's energies favour large dipoles more than r²SCAN's do, so it probably exaggerates differences between layers. The slab's free faces can set its gap. The melt's height is fixed by an assumed volume for each oxide, which the added thickness mostly repeats.", "note": "This is one small glass. Its step scatters from glass to glass by 0.6 to 1.2 V, depending on the layer, so only the mean of many is a prediction. A state's shares are as our DFT code divides it among the atoms, and another division would give other shares.", "caution": "Some of these results are doubtful; see the notes after them.", "zero_of_the_shifts": "The blank only adds HfO₂ to HfO₂, which should shift nothing, yet its vacuum step lies 0.26 ± 0.05 V from that of the stack with no layer, for an unknown cause. So the zero of these shifts is unsure by about that much, and those from the blank were mostly more negative than the measured ones.", "threshold_shift_of_all_cells_V": {"mean": -0.834, "standard_error": 0.084, "cells": 120, "mean_from_the_stack_with_no_layer": -0.566}, "r2SCAN": {"vacuum_step_hafnia_less_silica_eV": -0.196, "slab_gap_eV": 2.916, "highest_filled_state_shares": {"Si": 0.01, "O": 0.41, "Hf": 0.01, "Ag": 0.56, "Dy": 0.01}, "lowest_empty_state_shares": {"Si": 0.08, "O": 0.51, "Hf": 0.01, "Ag": 0.39, "Dy": 0.01}, "threshold_shift_V": -1.657, "largest_force_left_eV_per_angstrom": 0.371, "dopants": {"Ag": {"effective_coordination_number": 3.03, "oxygen_bond_angstrom": 2.288, "share_of_its_oxygens_on_Si": 0.85, "share_of_its_oxygens_on_Hf": 0.23}, "Dy": {"effective_coordination_number": 5.92, "oxygen_bond_angstrom": 2.279, "share_of_its_oxygens_on_Si": 0.15, "share_of_its_oxygens_on_Hf": 0.85}}, "Si_O_Si_bridges": 46, "oxygens_on_one_Si": 5, "O_O_bonds": 0}, "structure_from_the_learned_potentials": {"cell_angstrom": [10.5, 10.5, 29.0], "elements": "Si Si Si O O O O O Si O O O O O O O O O Si O Si O O O Si O O O O O Si O Si O O Si Si O Si Si Si O O O Si O O O Si O O Si O Si Si O O O O O O O O Si O O O Si Si O Si Si Hf O O Hf Hf O Hf O O O O O O Hf O Hf O Hf Hf O O Hf Hf O O O O Hf O O Hf O O O O Hf Hf Hf O Hf O O O O O Hf O O O O O Hf O Hf Hf O Hf O O O Hf O Hf O O O O O Hf O O O O O O O Ag Dy O O O Ag Dy Ag Dy Ag O Dy", "tags": "1010001100100101101101001010101101011000111101100110110100011001010110001221222122211212222212121222111211211122111121211121212211112222212111211111111111111111", "positions_angstrom": [[4.938, 7.934, 11.454], [5.356, 6.507, 5.942], [5.597, 1.428, 9.253], [4.18, 5.397, 5.781], [1.628, 4.806, 5.709], [1.114, 8.47, 7.876], [4.733, 2.221, 10.388], [5.018, 3.737, 12.389], [8.049, 5.33, 6.154], [6.78, 2.412, 8.607], [9.732, 3.316, 15.831], [6.089, 2.103, 6.09], [2.906, 4.525, 8.005], [2.976, 1.887, 12.388], [0.042, 10.028, 6.077], [8.418, 2.672, 12.977], [5.267, 6.471, 12.126], [6.75, 5.894, 5.348], [2.845, 5.601, 9.263], [5.815, 9.082, 12.178], [1.043, 8.726, 6.284], [5.463, 7.854, 9.904], [2.514, 9.02, 5.724], [9.442, 9.755, 8.41], [0.389, 1.88, 9.584], [4.476, 9.098, 7.628], [3.324, 8.123, 11.407], [7.927, 3.803, 6.662], [1.93, 9.954, 12.502], [8.487, 1.21, 6.859], [0.324, 4.76, 10.429], [1.493, 1.011, 10.386], [0.017, 8.71, 9.034], [0.264, 4.884, 12.028], [3.513, 2.834, 6.068], [1.665, 0.974, 12.011], [9.145, 1.557, 12.024], [0.571, 7.324, 5.623], [4.574, 1.642, 6.441], [4.758, 7.742, 8.462], [4.544, 2.217, 11.97], [9.457, 1.803, 10.411], [6.133, 0.103, 9.877], [5.55, 1.185, 12.738], [0.358, 5.767, 6.062], [0.882, 3.399, 9.782], [0.851, 8.925, 10.385], [5.62, 6.753, 7.525], [9.351, 6.058, 8.588], [1.357, 5.887, 9.874], [9.31, 4.995, 9.802], [4.083, 9.208, 6.047], [3.633, 5.143, 10.635], [10.41, 6.26, 12.911], [9.804, 0.37, 7.281], [9.49, 7.489, 9.327], [4.896, 7.964, 5.323], [0.142, 5.61, 7.683], [4.504, 1.344, 8.046], [8.066, 0.297, 11.995], [3.421, 5.288, 13.584], [0.369, 1.413, 7.986], [4.37, 0.25, 5.623], [4.206, 5.173, 12.2], [9.456, 5.36, 5.327], [1.006, 7.425, 12.524], [3.315, 7.041, 8.628], [1.771, 8.557, 11.693], [6.592, 10.446, 12.698], [8.207, 6.273, 7.474], [3.06, 4.377, 6.382], [7.349, 2.369, 7.07], [6.249, 7.486, 18.324], [9.898, 5.175, 23.621], [6.402, 7.982, 23.676], [8.257, 10.212, 19.536], [1.152, 9.133, 23.245], [9.9, 10.425, 23.622], [8.149, 3.883, 23.25], [8.062, 1.001, 17.993], [1.15, 7.663, 21.855], [1.148, 5.139, 21.663], [2.899, 5.176, 23.617], [5.226, 0.638, 17.738], [8.552, 9.042, 17.747], [2.9, 1.3, 22.147], [2.981, 0.699, 19.874], [8.152, 9.132, 23.25], [6.397, 2.733, 23.677], [6.399, 1.296, 22.152], [1.149, 3.883, 23.245], [8.148, 2.412, 21.863], [2.85, 3.694, 19.605], [2.901, 6.55, 22.147], [8.067, 4.932, 19.524], [4.658, 10.389, 21.664], [6.625, 4.658, 14.896], [2.901, 7.986, 23.672], [4.655, 5.14, 21.665], [4.65, 3.883, 23.247], [4.704, 3.374, 17.854], [2.804, 6.268, 19.842], [1.089, 10.36, 19.484], [8.151, 7.662, 21.861], [6.315, 6.242, 20.05], [4.22, 8.545, 18.618], [8.149, 5.136, 21.667], [2.802, 7.216, 18.015], [9.881, 7.666, 18.481], [7.983, 3.216, 14.94], [4.652, 7.664, 21.859], [9.898, 1.297, 22.15], [0.784, 6.206, 17.899], [9.808, 3.839, 19.705], [9.915, 9.04, 19.926], [6.352, 3.724, 19.817], [8.149, 10.387, 21.667], [2.742, 2.547, 17.851], [6.399, 5.173, 23.624], [1.254, 1.105, 17.9], [1.108, 3.713, 17.87], [8.107, 6.492, 18.171], [1.148, 10.389, 21.663], [6.445, 2.35, 18.229], [9.903, 7.985, 23.673], [4.819, 10.258, 19.491], [4.654, 9.133, 23.248], [1.148, 2.412, 21.856], [1.021, 4.9, 19.557], [1.351, 8.69, 18.3], [6.427, 1.086, 20.006], [9.905, 6.338, 20.056], [6.401, 6.547, 22.151], [4.65, 2.414, 21.857], [9.899, 6.548, 22.149], [6.4, 10.423, 23.626], [2.901, 10.426, 23.615], [2.81, 3.364, 16.016], [2.898, 2.736, 23.671], [4.783, 6.036, 17.94], [4.643, 4.772, 19.544], [9.933, 1.052, 19.945], [9.9, 2.735, 23.674], [6.547, 9.041, 19.587], [0.181, 1.362, 12.627], [6.13, 8.256, 16.499], [2.82, 6.276, 16.261], [6.887, 1.977, 15.94], [7.483, 4.953, 12.334], [1.038, 4.847, 15.917], [10.462, 5.929, 14.462], [7.087, 10.026, 14.196], [7.92, 3.708, 17.873], [6.939, 6.666, 15.391], [6.984, 10.243, 16.363], [8.162, 8.275, 13.512], [9.797, 2.44, 17.959], [7.616, 9.06, 9.807], [8.921, 6.69, 12.435], [4.358, 4.85, 15.6]]}, "structure_after_r2SCAN": {"cell_angstrom": [10.5, 10.5, 29.0], "elements": "Si Si Si O O O O O Si O O O O O O O O O Si O Si O O O Si O O O O O Si O Si O O Si Si O Si Si Si O O O Si O O O Si O O Si O Si Si O O O O O O O O Si O O O Si Si O Si Si Hf O O Hf Hf O Hf O O O O O O Hf O Hf O Hf Hf O O Hf Hf O O O O Hf O O Hf O O O O Hf Hf Hf O Hf O O O O O Hf O O O O O Hf O Hf Hf O Hf O O O Hf O Hf O O O O O Hf O O O O O O O Ag Dy O O O Ag Dy Ag Dy Ag O Dy", "tags": "1010001100100101101101001010101101011000111101100110110100011001010110001221222122211212222212121222111211211122111121211121212211112222212111211111111111111111", "positions_angstrom": [[4.846, 8.022, 11.397], [5.356, 6.507, 5.942], [5.491, 1.639, 9.32], [4.18, 5.397, 5.781], [1.628, 4.806, 5.709], [1.114, 8.47, 7.876], [4.657, 2.57, 10.34], [4.87, 3.931, 12.496], [8.049, 5.33, 6.154], [6.78, 2.412, 8.607], [10.345, 3.182, 15.144], [6.089, 2.103, 6.09], [2.906, 4.525, 8.005], [2.878, 2.058, 12.311], [0.042, 10.028, 6.077], [8.504, 2.88, 12.682], [5.031, 6.581, 12.15], [6.75, 5.894, 5.348], [2.799, 5.621, 9.222], [5.668, 9.2, 12.064], [1.043, 8.726, 6.284], [5.499, 7.905, 9.875], [2.514, 9.02, 5.724], [9.442, 9.755, 8.41], [0.5, 1.985, 9.511], [4.476, 9.098, 7.628], [3.26, 8.252, 11.192], [7.927, 3.803, 6.662], [1.962, 10.059, 12.455], [8.487, 1.21, 6.859], [0.354, 4.802, 10.41], [1.564, 1.061, 10.294], [0.017, 8.71, 9.034], [0.296, 4.958, 11.997], [3.513, 2.834, 6.068], [1.646, 1.056, 11.93], [9.143, 1.723, 11.772], [0.571, 7.324, 5.623], [4.574, 1.642, 6.441], [4.758, 7.742, 8.462], [4.436, 2.439, 11.95], [9.536, 2.028, 10.2], [5.941, 0.375, 10.218], [5.468, 1.384, 12.574], [0.358, 5.767, 6.062], [1.032, 3.494, 9.744], [0.77, 9.019, 10.398], [5.62, 6.753, 7.525], [9.351, 6.058, 8.588], [1.336, 5.975, 9.842], [9.328, 4.974, 9.78], [4.083, 9.208, 6.047], [3.63, 5.147, 10.524], [10.439, 6.381, 12.82], [9.804, 0.37, 7.281], [9.496, 7.493, 9.292], [4.896, 7.964, 5.323], [0.142, 5.61, 7.683], [4.504, 1.344, 8.046], [8.038, 0.546, 11.467], [2.917, 5.293, 13.275], [0.369, 1.413, 7.986], [4.37, 0.25, 5.623], [3.976, 5.284, 12.117], [9.456, 5.36, 5.327], [1.096, 7.519, 12.529], [3.315, 7.041, 8.628], [1.762, 8.668, 11.652], [6.481, 10.689, 12.091], [8.207, 6.273, 7.474], [3.06, 4.377, 6.382], [7.349, 2.369, 7.07], [6.789, 7.503, 17.597], [10.418, 5.126, 22.874], [6.921, 7.933, 22.93], [8.771, 10.187, 18.78], [1.672, 9.084, 22.499], [10.42, 10.376, 22.876], [8.669, 3.834, 22.504], [8.574, 1.004, 17.249], [1.67, 7.614, 21.108], [1.668, 5.09, 20.916], [3.419, 5.127, 22.87], [5.6, 0.708, 17.065], [8.999, 9.006, 17.007], [3.42, 1.251, 21.4], [3.478, 0.696, 19.166], [8.672, 9.083, 22.503], [6.917, 2.684, 22.931], [6.919, 1.247, 21.405], [1.669, 3.834, 22.498], [8.667, 2.363, 21.117], [3.404, 3.663, 18.886], [3.421, 6.5, 21.4], [8.614, 4.927, 18.762], [5.178, 10.34, 20.918], [7.026, 4.836, 14.473], [3.421, 7.937, 22.926], [5.175, 5.091, 20.918], [5.17, 3.834, 22.501], [5.244, 3.448, 17.126], [3.348, 6.229, 19.122], [1.601, 10.317, 18.749], [8.67, 7.613, 21.114], [6.843, 6.23, 19.313], [4.705, 8.526, 17.98], [8.669, 5.087, 20.92], [3.302, 7.214, 17.321], [10.392, 7.628, 17.711], [8.415, 3.432, 14.714], [5.172, 7.615, 21.112], [10.418, 1.248, 21.403], [1.33, 6.183, 17.212], [10.322, 3.808, 18.901], [10.415, 8.998, 19.159], [6.926, 3.72, 19.061], [8.669, 10.338, 20.921], [3.306, 2.461, 17.151], [6.919, 5.124, 22.877], [1.782, 1.053, 17.18], [1.697, 3.681, 17.118], [8.613, 6.466, 17.415], [1.668, 10.34, 20.916], [6.95, 2.332, 17.518], [10.423, 7.936, 22.926], [5.307, 10.233, 18.789], [5.173, 9.084, 22.501], [1.668, 2.363, 21.109], [1.57, 4.856, 18.792], [1.853, 8.674, 17.552], [6.943, 1.063, 19.268], [10.394, 6.304, 19.3], [6.921, 6.498, 21.404], [5.17, 2.365, 21.111], [10.419, 6.499, 21.402], [6.92, 10.374, 22.879], [3.421, 10.377, 22.869], [3.4, 3.191, 15.329], [3.418, 2.686, 22.924], [5.348, 6.03, 17.215], [5.183, 4.777, 18.826], [10.454, 1.009, 19.194], [10.42, 2.686, 22.928], [7.052, 9.052, 18.864], [0.127, 1.379, 12.438], [6.473, 8.335, 15.842], [3.357, 6.19, 15.654], [7.198, 2.081, 15.371], [7.486, 5.202, 12.104], [1.608, 4.773, 15.09], [10.397, 6.007, 14.365], [7.235, 10.296, 13.557], [8.431, 3.726, 16.993], [7.719, 6.887, 14.738], [7.351, 10.291, 15.666], [8.361, 8.688, 12.806], [10.399, 2.374, 17.218], [7.454, 9.42, 9.488], [9.055, 6.881, 12.148], [4.932, 4.743, 15.229]]}, "notes_on_the_results": {"known_limit": "Where our DFT code holds a lanthanide's 4f shell in the core, it uses pslibrary's PAW files with an added f projector. That projector was set by agreement with VASP, so a repeat in VASP isn't wholly independent. "}, "run_times": ["melt and quench of 2 cells with the learned potential PET-MAD, 64 runs (160 atoms): 2,062 to 4,887 s each on 4 vCPUs (AMD EPYC, Intel Xeon).", "r²SCAN relaxation in our DFT code, 120 runs (160 atoms): 135 to 909 s each on 16 vCPUs (AMD EPYC, Intel Xeon).", "HSE06 single point in our DFT code, 3 runs (160 atoms): 547 to 818 s each on 16 vCPUs (AMD EPYC)."]}